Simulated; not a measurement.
{"property": "adsorption energy", "adsorbate": "benzotriazole", "adsorbate_name": "benzotriazole", "adsorbate_formula": "C6H5N3", "surface": "bare NiSi(010), in the setting Pnma, whose b is the shortest axis", "series": ["Adsorption of aromatic rings on bare NiSi(010), in the setting Pnma, whose b is the shortest axis, changing the ring", "Adsorption of benzotriazole on bare silicides and aluminides, changing the compound"], "definition": "The energy of the slab with one adsorbate, less those of the relaxed clean slab and the free adsorbate, so that a negative one means binding. It has no zero-point, thermal or spin–orbit term.", "method": "Plane-wave PAW DFT, with a dipole correction and Gaussian smearing of 0.2 eV, extrapolated to none. r²SCAN+rVV10 relaxed the slabs at a cutoff of 570 eV with a shifted 2×2 mesh, and their energies are single points with a shifted 3×3 mesh. rev-vdW-DF2 and vdW-DF2 each relaxed the lowest structure and its references again, with no search of its own (so a looser form may be lower in it) and with the slab scaled to its own lattice, at 510 eV (570 for vdW-DF2). The free adsorbate is in a box, at Γ with 0.01 eV of smearing, relaxed from a conformer that the learned potential OrbMol chose. The DFT code's cutoffs are the middle of a smooth edge, and its single points have its search for lower electronic states. The slab's runs have no spin.", "slab": "The slab was cut from the bulk crystal, with 5 atomic layers. The lowest 2 are held at the bulk's places. Its cell has 40 Ni and 40 Si, and one adsorbate on one side, which is 0.89 per nm².", "search": "The learned potential PET-MAD with D3 and another learned potential proposed poses from 240 starts and 64 further moves. DFT took a few steps in 10 trials, and went on to relax 4. The search was for the whole molecule, and didn't look for its reactions, whose products may lie much lower. Starts were put in contact, so a barrier may lie between the gas and a structure here.", "known_errors": "This sort of face wasn't checked against measurements. On others r²SCAN+rVV10 mostly bound small adsorbates too strongly, with mean errors of 23% for atoms, radicals and CO on bare metals, 31% for other molecules there and 41% on bare conducting compounds. Against the RPA on its own structures, on Cu, Ru, Mo and TiN, r²SCAN+rVV10 bound molecules more strongly by 0.42 eV on average (44%, in 38 cases), and atoms and radicals by 0.45 eV (12%, in 17). rev-vdW-DF2 did so by 21% and 13%. In 70 random cases, two searches that were at least as thorough as this one differed by over 0.05 eV in five (by up to 1.2 eV, or about 50%), and in a sixth only one of them found a minimum with the molecule whole. So a lower structure is missed in a few per cent or more. In 25 cases, 1.3 to 2 times the area moved the energy by 0.02 eV on average (1%), and 0.19 at most. On ten metallic faces two more held layers moved CO's and O's energies by 0.06 eV on average (2%), and by 0.13 at most.", "notes": ["This five-layer slab takes a (1×2) distortion of up to 0.5 Å, which is calculated and not a measured one, and an adsorbate can change it.", "The energies here count from a higher, metastable form."], "doubts": ["Some of these results are doubtful; see the notes after them."], "adsorption_energy_eV": {"r²SCAN+rVV10": -2.07, "rev-vdW-DF2": -1.74, "vdW-DF2": -0.85}, "agreement": "The 3 functionals agree on the sign. They span 1.22 eV, or 59% of r²SCAN+rVV10's value.", "log10_of_the_desorption_rate_per_s": {"about": "Only an estimate, which takes the binding energy for the barrier. Its prefactor of 1e16 per second is assumed, and could be off by two or three powers of ten. Each 0.1 eV of error in the energy is about another, and r²SCAN+rVV10 mostly binds too strongly, so the true rate is probably higher, and may lie outside the range. A reaction may come first.", "150 °C": {"r²SCAN+rVV10": -9, "range_over_the_functionals": [-9, 6]}, "300 °C": {"r²SCAN+rVV10": -2, "range_over_the_functionals": [-2, 9]}}, "in_r²SCAN+rVV10": {"geometry": {"about": "A bond here is a distance within 0.4 Å of the sum of two covalent radii, or 0.3 Å with H.", "binding": "2 of its N are each bonded to 1 Si of the surface; 1 of its N is bonded to 1 Ni of the surface.", "bonds_to_the_surface": {"adsorbate N (which had bonds to 1 C and 1 N) to surface Si": {"ang": [1.8], "bond_index_ICOBI": [0.74]}, "adsorbate N (which had bonds to 2 N) to surface Si": {"ang": [1.85], "bond_index_ICOBI": [0.73]}, "adsorbate N (which had bonds to 1 C, 1 H and 1 N) to surface Ni": {"ang": [2.13], "bond_index_ICOBI": [0.21]}}, "height_of_its_lowest_N_over_the_outermost_Ni_and_Si_ang": 1.53, "its_most_changed_bonds_free_and_adsorbed_ang": {"N–N": [[1.288, 1.422], [1.359, 1.477]], "C–N": [[1.358, 1.432], [1.376, 1.395]], "C–C": [[1.409, 1.393], [1.394, 1.379], [1.38, 1.394], [1.382, 1.396]]}, "largest_move_in_the_slab_but_for_H_ang": {"Si": 0.29}, "shortest_distance_to_its_periodic_images_ang": 6.22}, "parts_of_the_energy_eV": {"straining_the_slab": 0.38, "straining_the_adsorbate": 1.36, "between_its_periodic_images_without_the_slab": 0.0, "joining_the_two_in_those_shapes": -3.81}, "rVV10's_term_within_the_whole_eV": -0.57, "bader_charges_e": {"net_on_the_adsorbate's_atoms": -1.29, "at_its_closest_bonds_before_and_after": {"adsorbate N (which had bonds to 1 C and 1 N)": [-0.53, -1.1], "adsorbate N (which had bonds to 2 N)": [-0.05, -0.68], "surface Si": [0.27, 0.93], "adsorbate N (which had bonds to 1 C, 1 H and 1 N)": [-0.84, -0.78]}}, "dipole_of_the_free_adsorbate_debye": 4.06, "work_function_clean_and_covered_eV": [4.81, 4.08], "d_band_centre_of_the_clean_site_from_the_fermi_level_eV": {"Ni": -1.97}, "other_relaxed_structures": [{"binding": "2 of its N are each bonded to 1 Si of the surface; 1 of its C is bonded to 1 Si of the surface; 2 of its C are each bonded to 1 Ni of the surface.", "closest_bonds": ["adsorbate N (which had bonds to 1 C and 1 N) to surface Si, 1.87 Å", "adsorbate N (which had bonds to 2 N) to surface Si, 1.89 Å"], "energy_from_the_same_zero_eV": -2.06}, {"binding": "2 of its N are each bonded to 1 Si of the surface.", "closest_bonds": ["adsorbate N (which had bonds to 1 C and 1 N) to surface Si, 1.83 Å", "adsorbate N (which had bonds to 2 N) to surface Si, 1.85 Å"], "energy_from_the_same_zero_eV": -1.93}], "structure": {"about": "In Å, from the slab's nearest atom, with z along the outward normal.", "cell_ang": [[10.179, 0.0, 0.0], [0.0, 11.095, 0.0], [0.0, 0.0, 28.0]], "adsorbate": ["C 2.71 -0.85 3.81", "C 2.79 -2.22 4.05", "C 1.88 -3.10 3.46", "C 0.90 -2.56 2.67", "N -0.04 -3.21 1.81", "N -1.00 -2.14 1.47", "N -0.22 -0.95 1.52", "C 0.80 -1.19 2.43", "C 1.72 -0.31 2.99", "H 3.44 -0.19 4.27", "H 3.56 -2.61 4.70", "H 1.96 -4.18 3.60", "H -0.58 -3.94 2.26", "H 1.66 0.76 2.80"], "nearest_atoms_of_the_slab": ["Si 0.00 0.00 0.00", "Si -2.17 -2.57 0.10", "Ni 0.90 -4.07 0.10", "Ni -1.55 -4.88 -0.21", "Ni -1.44 -0.99 -1.52", "Si -0.50 -3.24 -1.54", "Ni -1.60 1.57 -0.07", "Si 2.67 -2.70 -0.15", "Ni 1.09 -1.60 -1.49", "Ni 0.97 2.18 -0.15", "Si 0.24 -6.34 -0.07", "Ni 3.51 1.46 -0.04", "Ni -3.98 -4.01 -0.02"]}}, "as_the_other_functionals_relaxed_it": {"rev-vdW-DF2": {"lattice_longer_by_percent": 0.9, "binding": "2 of its N are each bonded to 1 Si of the surface; 1 of its N is bonded to 1 Ni of the surface. Within the slab 1 Ni–Si bond formed.", "bond_from_its_N_to_Si_ang": 1.82, "clean_slab's_largest_move_from_r²SCAN+rVV10's_scaled_one_ang": 0.5}, "vdW-DF2": {"lattice_longer_by_percent": 4.0, "bond_from_its_N_to_Si_ang": 1.82, "clean_slab's_largest_move_from_r²SCAN+rVV10's_scaled_one_ang": 0.5}}, "orbital_levels_from_the_vacuum_eV": {"about": "An empty level within 1.2 eV of the vacuum is left out.", "r²SCAN+rVV10": {"free_adsorbate": {"highest_filled": -6.32, "lowest_empty": -2.14}}}, "notes_on_the_results": {"doubts": ["In rev-vdW-DF2 an atom of the slab far from the adsorbate moved by 0.4 Å, so that value may depend on the size of the cell, and compare two forms of the slab."]}, "runs_below": "They are those on the slab with its adsorbate, and any that ran out of memory. The references' had like inputs, and are left out with their warnings. The first steps were stopped after six on purpose, which the DFT code can call a failure.", "run_times": ["relaxations with a learned potential, and not DFT (94 atoms): 49 s on one shared H100.", "search for poses with the learned potential PET-MAD-S 1.6.0 and D3 (94 atoms): 1,641 s on 16 vCPUs (Intel Xeon).", "r²SCAN+rVV10 first steps from several poses in the DFT code, 3 runs (94 atoms): 491 to 2,650 s each on 8 vCPUs (AMD EPYC, Intel Xeon).", "r²SCAN+rVV10 relaxation, 4 runs (94 atoms): 84 to 425 s each on 8 vCPUs (AMD EPYC, Intel Xeon).", "run in the DFT code that needed more memory: 1,012 s on 8 vCPUs (Intel Xeon).", "r²SCAN+rVV10 single point (94 atoms): 412 s on 16 vCPUs (AMD EPYC).", "r²SCAN+rVV10 single point, 2 runs (94 atoms): 345 to 413 s each on 8 vCPUs (AMD EPYC).", "rev-vdW-DF2 relaxation (94 atoms): 320 s on 8 vCPUs (AMD EPYC).", "rev-vdW-DF2 single point (94 atoms): 89 s on 8 vCPUs (AMD EPYC).", "vdW-DF2 relaxation (94 atoms): 594 s on 8 vCPUs (AMD EPYC).", "vdW-DF2 single point (94 atoms): 105 s on 8 vCPUs (AMD EPYC)."]}